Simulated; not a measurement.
{"formula": "TlAg2PO4", "space_group": "I222", "property": "electric field gradients and quadrupole couplings", "method": {"name": "r²SCAN", "program": "dft", "known_error": "In our tests on 74 crystals, 83 quadrupole couplings of various elements lay typically 10% from the measured ones, and within 25% four times in five, though small ones can be far off."}, "notes": ["The gradients are for atoms at rest. Vzz is the tensor's principal value of largest size. A coupling is the size of eQVzz/h, for the isotope's tabulated quadrupole moment Q (Stone, IAEA, INDC(NDS)-0833, 2021).", "Spin–orbit coupling is left out, which can move the gradients at and beside Tl. In our tests it moved some heavy elements' by next to nothing, and Bi's in Bi₂Se₃ by over half.", "We haven't compared a gradient at Tl with measurement, so the known error doesn't cover it.", "The remaining notes are on the crystal's structure and ground state.", "r²SCAN puts Cu's and Ag's filled d levels too high, so such a compound's gap is typically 0.8 to 1.5 eV too narrow, and can close."], "structure": {"cell": {"a": 5.569, "b": 5.88, "c": 7.238}, "sites": [["Tl", "2a", 0, 0, 0], ["Ag", "4j", 0, 0.5, 0.285], ["P", "2c", 0, 0, 0.5], ["O", "8k", 0.1612, 0.1532, 0.3772]], "relaxed_in": "r²SCAN", "starting_structure": "a calculated one from the Alexandria database"}, "values": {"sites": {"Tl": {"Vzz_1e21_V_per_m2": -7.17, "asymmetry": 0.35}, "Ag": {"Vzz_1e21_V_per_m2": 8.16, "asymmetry": 0.72}, "P": {"Vzz_1e21_V_per_m2": -0.155, "asymmetry": 0.66}, "O": {"Vzz_1e21_V_per_m2": 7.92, "asymmetry": 0.61, "Vzz_axis": "towards a neighbouring P", "isotope": "17O", "quadrupole_coupling_size_MHz": 4.9, "highest_NQR_line_MHz": 1.38}}}, "ground_state": {"method": "r²SCAN", "program": "dft", "energy_above_hull_meV_per_atom": 0, "magnetic_order": "none"}, "notes_on_the_results": {"notes": ["By Löwdin's projections, O's p orbital along the axis of Vzz holds 1.56 electrons, and the two across it 1.77 each on average. These counts move charge from anions to cations, so they compare only between sites with like neighbours, and to about 0.03 electron. In our tests such counts followed large changes of a gradient, but not always those of about 10%."]}, "run_times": {"this_property": ["r²SCAN single point with electric field gradients (8 atoms, 7×7×7 k-mesh): 17 s on 4 vCPUs (Intel Xeon).", "r²SCAN single point (8 atoms, 7×7×7 k-mesh): 20 s on 4 vCPUs (Intel Xeon).", "Together these used 2.5 vCPU-minutes."]}}